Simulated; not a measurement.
{"about": "The threshold displacement energy is the least kinetic energy that one atom of a crystal has to be given for a defect to be left behind. It decides which ions and electrons damage the crystal in plasma etching, ion implantation and electron microscopy, and it depends strongly on the direction of the kick.", "case": "Hf, bonded to 7 O, in HfO2 (monoclinic baddeleyite structure), kicked in one direction (random direction 2, along [0.39 −0.19 −1], 57° from pointing at a bonded neighbour)", "series": ["Displacing Hf, bonded to 7 O, in HfO2 (monoclinic baddeleyite structure), as the kick's direction (indexed in axes of about 5.1, 5.2 and 5.3 Å, with β = 99°) changes", "Displacing an atom A, bonded to 7 X, in crystals AX2 of the monoclinic baddeleyite structure, with the kick's direction fixed (random direction 2, along [0.39 −0.19 −1], 57° from pointing at a bonded neighbour), as the crystal changes"], "method": "Born–Oppenheimer molecular dynamics in r²SCAN, in VASP (plane waves to 400 eV, the PAW files Hf_pv, O_GW_new, the Γ point alone, no spin, and Gaussian smearing of 0.1 eV), in a cell of 192 atoms at the lattice constants of r²SCAN. One atom of the relaxed crystal is given the kick, and our own velocity Verlet integrator moves the atoms on VASP's forces. Friction on the half of the atoms that lie farthest from the kick stands in for the rest of the crystal. A trajectory ends once every atom is back on a site of its own element, though not necessarily its first one, or once the damage has stopped changing. What is left is then relaxed, and counts as damage if an atom is still out of place and the cell lies over 0.5 eV above the perfect one. The kick is raised in strides of 20%, or more while no atom gets far, and the first stride that leaves damage is halved. Where an atom first went over 1.8 bonds and came back, at under two thirds of the threshold, the kicks 9.5% on either side are tried too.", "limits": "The nuclei are classical and start at rest, with no thermal or zero-point motion, which would blur the threshold. The electrons stay in their lowest state without spin, so excited states and doping play no part. The cell as a whole is neutral, though a vacancy and an interstitial in it can take opposite charges. Damage counts as lasting if it's still there at the end, however small the barrier to its healing, so much of it may not survive at room temperature. A stronger kick doesn't always leave more damage, and a narrow window of damage can be missed between the kicks that were tried, or below them.", "tests_of_the_method": "The cell's size, the friction and the rules for ending a trajectory were tested without DFT, on 180 thresholds in eight classical models of Si, diamond, SiC, GaN, CdTe, quartz and MgO, against longer runs in cells of about 4,000 atoms with no friction, and with the damage relaxed in both. Of the thresholds for any damage, 60% were the same and 86% within 20%, but 8% differed by over a factor of 1.5, and those for a vacancy and an interstitial did about as well. In the same models a search in steps of 9.5% found a lower window of damage in a tenth of the cases, a median 30% lower. The PAW files' errors at short range are from two free atoms' energy in r²SCAN, in VASP at 400 eV, less that with all electrons, in PySCF. Of 24 relaxed vacancy–interstitial pairs that were drawn at random (in Al2O3, AlN, GaAs, Ge, MgO, Si3N4, SiC, SiGe, SiO2), and run for 0.5 ps at about 250 K, 24 lasted. ", "lab_check": "In oxides this method missed its check against measurements. It sets r²SCAN's least threshold for a vacancy and an interstitial, over 10 to 16 directions, against one study's least threshold for each atom, as measured by irradiation with electrons: Al in Al2O3, 16.4 against 18 eV (−9%, Radiation Effects 74, 181 (1983)); O in Al2O3, 21.6 against 76 eV (−72%, Radiation Effects 74, 181 (1983)); O in MgO, 19.7 against 49 eV (−60%, J. Chem. Phys. 90, 807 (1989)). Other measurements for O in Al2O3 run from 40 to 90 eV. The median error is 60%, against a pass mark of 25%. Of the 3 pairs whose measured values differ by a factor of 1.5 or more, 3 are in the right order, against a mark of 80%, and the error in their log ratios is 81% of those ratios' size, against a mark of 50%. That is 3 of the 6 atoms that were planned, and the rest were left out for their cost and their little use in chips. Our damage may be among any element and has to last only a picosecond or less, whereas a measurement is put down to one element, and sees only defects that last far longer. The cause of the miss isn't known. These lowest pairs were each run for 0.5 ps at about 280 K and at 890 K. That of O in Al2O3 healed in one of its two runs, but the next lowest, at 23.7 eV, lasted, as did the other two.", "crystal_in_r²SCAN": {"name": "HfO2 (monoclinic baddeleyite structure)", "axes_in_which_directions_are_indexed_Å": {"a": [5.091, 0.0, -0.01], "b": [0.0, 5.159, 0.0], "c": [-0.857, 0.0, 5.198]}, "volume_per_atom_Å³": 11.37, "masses_Da": {"Hf": 178.49, "O": 16.0}, "shortest_distance_between_the_supercell's_images_Å": 13.4, "the_struck_atom's_bonds_Å": {"O": [2.03, 2.04, 2.13, 2.13, 2.15, 2.23, 2.24]}, "the_struck_atom's_Bader_charge": 2.63, "mean_Bader_charges": {"Hf": 2.63, "O": -1.32}}, "direction": {"name": "random direction 2, along [0.39 −0.19 −1], 57° from pointing at a bonded neighbour", "unit_vector": [0.47, -0.164, -0.867], "atoms_near_its_line": [{"element": "O", "ahead_Å": 0.76, "aside_Å": 1.9}, {"element": "O", "ahead_Å": 0.91, "aside_Å": 1.82}, {"element": "O", "ahead_Å": 1.16, "aside_Å": 1.79}, {"element": "O", "ahead_Å": 3.35, "aside_Å": 1.61}, {"element": "O", "ahead_Å": 3.51, "aside_Å": 1.25}, {"element": "Hf", "ahead_Å": 4.27, "aside_Å": 1.49}, {"element": "Hf", "ahead_Å": 4.91, "aside_Å": 1.91}]}, "threshold_displacement_energy_in_r²SCAN": {"for_any_lasting_damage": {"eV": 41.0, "between_eV": [39.1, 42.8]}, "for_a_vacancy_and_an_interstitial": {"eV": 44.8, "between_eV": [42.8, 46.9]}, "about": "Each is the middle of the two kicks that it lies between. The second needs an empty site: one that is left over when as many sites as possible are each given an atom of their own, within 0.8 of their shortest bond, or 0.65 for an atom of another element that has a nearer site. The second is usually sought up to three times the first, or 153 eV. The first also counts switched bonds and swapped atoms, if they cost over 0.5 eV. Either counts damage among any of the crystal's elements, and not only the struck one."}, "kicks_tried_in_r²SCAN": [{"kick_eV": 11.9, "outcome": "no damage: the crystal healed", "farthest_move_of_the_struck_atom_Å": 2.24, "most_kinetic_energy_of_another_atom_eV": 0.9, "fs": 283, "steps": 78, "drift_in_energy_as_percent_of_the_kick": 2.8}, {"kick_eV": 14.3, "outcome": "no damage: the crystal healed", "farthest_move_of_the_struck_atom_Å": 2.36, "most_kinetic_energy_of_another_atom_eV": 1.4, "fs": 281, "steps": 79, "drift_in_energy_as_percent_of_the_kick": 2.4}, {"kick_eV": 17.2, "outcome": "no damage: the crystal healed", "farthest_move_of_the_struck_atom_Å": 2.51, "most_kinetic_energy_of_another_atom_eV": 1.9, "fs": 283, "steps": 82, "drift_in_energy_as_percent_of_the_kick": 1.6}, {"kick_eV": 20.6, "outcome": "no damage: the crystal healed", "farthest_move_of_the_struck_atom_Å": 2.67, "most_kinetic_energy_of_another_atom_eV": 2.5, "fs": 287, "steps": 88, "drift_in_energy_as_percent_of_the_kick": 1.8}, {"kick_eV": 24.8, "outcome": "no damage: the crystal healed", "farthest_move_of_the_struck_atom_Å": 2.87, "most_kinetic_energy_of_another_atom_eV": 3.2, "fs": 289, "steps": 92, "drift_in_energy_as_percent_of_the_kick": 1.3}, {"kick_eV": 29.7, "outcome": "no damage: the crystal healed", "farthest_move_of_the_struck_atom_Å": 3.12, "most_kinetic_energy_of_another_atom_eV": 3.8, "fs": 306, "steps": 101, "drift_in_energy_as_percent_of_the_kick": 0.9}, {"kick_eV": 35.7, "outcome": "no damage: the crystal healed", "farthest_move_of_the_struck_atom_Å": 3.47, "most_kinetic_energy_of_another_atom_eV": 4.5, "fs": 384, "steps": 126, "drift_in_energy_as_percent_of_the_kick": 1.0}, {"kick_eV": 39.1, "outcome": "no damage: the crystal healed", "farthest_move_of_the_struck_atom_Å": 3.65, "most_kinetic_energy_of_another_atom_eV": 4.9, "fs": 417, "steps": 135, "drift_in_energy_as_percent_of_the_kick": -0.6}, {"kick_eV": 42.8, "outcome": "damage with no empty site (atoms between sites or sharing one: 1 Hf)", "farthest_move_of_the_struck_atom_Å": 3.98, "most_kinetic_energy_of_another_atom_eV": 5.3, "stored_energy_eV": 2.84, "fs": 1224, "steps": 353, "drift_in_energy_as_percent_of_the_kick": 3.1}, {"kick_eV": 46.9, "outcome": "damage (empty sites: 1 Hf and 1 O; atoms between sites or sharing one: 2 Hf and 2 O)", "farthest_move_of_the_struck_atom_Å": 4.37, "most_kinetic_energy_of_another_atom_eV": 5.7, "stored_energy_eV": 13.89, "fs": 873, "steps": 261, "drift_in_energy_as_percent_of_the_kick": -0.7}, {"kick_eV": 51.4, "outcome": "damage (empty sites: 1 Hf; atoms between sites or sharing one: 1 Hf)", "farthest_move_of_the_struck_atom_Å": 5.7, "most_kinetic_energy_of_another_atom_eV": 6.5, "stored_energy_eV": 10.61, "fs": 933, "steps": 284, "drift_in_energy_as_percent_of_the_kick": 1.5}], "course_of_the_weakest_damaging_kick_in_r²SCAN": {"kick_eV": 42.8, "columns": ["fs", "the struck atom's distance from its site, Å", "its kinetic energy, eV", "the cell's potential energy, eV"], "rows": [[9.58, 0.64, 39.27, 3.3], [12.94, 0.86, 37.67, 4.5], [18.12, 1.19, 36.17, 5.44], [27.06, 1.74, 34.26, 6.2], [41.68, 2.52, 16.87, 13.86], [60.88, 3.18, 7.32, 25.12], [92.59, 3.72, 1.37, 25.41], [138.32, 3.88, 0.7, 29.43], [208.14, 3.98, 0.07, 28.25], [309.01, 3.79, 0.2, 25.97], [462.7, 3.17, 0.72, 21.73], [695.07, 0.95, 0.75, 13.99], [1040.06, 0.18, 0.05, 8.15]], "highest_potential_energy": {"eV": 30.04, "as_percent_of_the_kick": 70, "fs": 155.6, "the_struck_atom's_distance_from_its_site_Å": 3.9}, "most_kinetic_energy_of_another_atom": {"element": "O", "eV": 5.28, "fs": 43.1}, "closest_approaches_Å": {"Hf–Hf": 2.2, "Hf–O": 1.61, "O–O": 1.94}, "error_of_the_PAW_files_for_two_free_atoms_that_close_as_percent_of_the_kick": {"Hf–Hf": -0.2, "Hf–O": 0.0}}, "what_it_leaves_in_r²SCAN": {"kick_eV": 42.8, "the_struck_atom_ends": "on its own site, 0.0 Å from its start", "empty_sites": [], "atoms_out_of_place": 1, "those_atoms": [{"atom": "another Hf (number 12)", "moved_Å": 1.34, "nearest_site": "Hf", "from_that_site_Å": 1.34, "neighbours_Å": [["O", 1.95], ["O", 1.98], ["O", 2.0], ["O", 2.18], ["O", 2.19], ["O", 2.25], ["Hf", 3.0], ["Hf", 3.27]]}], "atoms_that_took_a_like_atom's_site": 0, "stored_energy_eV": 2.84, "stored_as_percent_of_the_kick": 7}, "what_the_weakest_kick_that_empties_a_site_leaves_in_r²SCAN": {"kick_eV": 46.9, "the_struck_atom_ends": "on another site of its own element, 3.8 Å from its start", "empty_sites": [{"element": "Hf", "from_the_struck_atom's_site_Å": 0.0}, {"element": "O", "from_the_struck_atom's_site_Å": 2.04}], "atoms_out_of_place": 4, "those_atoms": [{"atom": "another Hf (number 109)", "moved_Å": 2.11, "nearest_site": "O", "from_that_site_Å": 1.51, "from_the_nearest_empty_site_or_its_periodic_image_Å": 5.01, "neighbours_Å": [["O", 1.93], ["O", 1.98], ["O", 2.05], ["O", 2.11], ["O", 2.17], ["O", 2.27], ["O", 2.29], ["Hf", 2.82]]}, {"atom": "another O (number 118)", "moved_Å": 2.08, "nearest_site": "O", "from_that_site_Å": 1.2, "from_the_nearest_empty_site_or_its_periodic_image_Å": 4.33, "neighbours_Å": [["Hf", 2.05], ["Hf", 2.16], ["Hf", 2.18], ["Hf", 2.37]]}, {"atom": "another Hf (number 12)", "moved_Å": 1.32, "nearest_site": "Hf", "from_that_site_Å": 1.32, "from_the_nearest_empty_site_or_its_periodic_image_Å": 6.32, "neighbours_Å": [["O", 1.99], ["O", 1.99], ["O", 2.02], ["O", 2.08], ["O", 2.14], ["O", 2.27], ["O", 2.42], ["Hf", 3.04]]}, {"atom": "another O (number 160)", "moved_Å": 1.12, "nearest_site": "O", "from_that_site_Å": 1.12, "from_the_nearest_empty_site_or_its_periodic_image_Å": 6.4, "neighbours_Å": [["Hf", 1.93], ["Hf", 1.99], ["Hf", 2.23]]}], "atoms_that_took_a_like_atom's_site": 2, "stored_energy_eV": 13.89, "stored_as_percent_of_the_kick": 30}, "energies_by_method": {"about": "Single points in VASP, without spin, on the r²SCAN structures from the kick of 42.8 eV, each less the perfect cell's energy in the same method. They show how far the methods agree on the energies behind the threshold, and aren't thresholds themselves.", "potential_energy_of_its_highest_frame": {"r²SCAN": {"eV": 30.04}, "PBEsol": {"eV": 28.35, "percent_over_r²SCAN": -5.6}, "RPBE": {"eV": 29.41, "percent_over_r²SCAN": -2.1}, "HSE06": {"eV": 30.28, "percent_over_r²SCAN": 0.8}, "with_other_settings": {"r²SCAN on four k-points": {"eV": 30.06, "percent_over_r²SCAN": 0.0}}, "the_methods_agree_on_its_sign": true}, "energy_stored_in_the_relaxed_damage": {"r²SCAN": {"eV": 2.84}, "PBEsol": {"eV": 2.77, "percent_over_r²SCAN": -2.5}, "RPBE": {"eV": 2.84, "percent_over_r²SCAN": 0.0}, "HSE06": {"eV": 2.88, "percent_over_r²SCAN": 1.2}, "with_other_settings": {"r²SCAN on four k-points": {"eV": 2.85, "percent_over_r²SCAN": 0.2}}, "the_methods_agree_on_its_sign": true}, "spin": "In r²SCAN, a start from parallel moments on the atoms around the damage finds no lower state with spin."}, "projectiles_from_r²SCAN's_threshold_for_any_damage": {"about": "The least energy with which each could hand a free atom of this element 41.0 eV, in one head-on collision. These aren't a real ion's thresholds: it loses energy on its way in and pushes on several atoms at once, but in a compound can hand on more by way of another element's atom.", "ions_eV": {"H": 1840.0, "He": 478.0, "B": 190.0, "F": 118.0, "Ar": 68.6, "As": 49.2, "Xe": 42.0}, "electron_keV": 1400.0}, "doubts": ["Some of these results are doubtful; see the notes after them."], "structures": {"about": "Lengths are in Å, positions are Cartesian, and atoms are counted from 0.", "primitive_cell": {"symbols": ["Hf", "Hf", "Hf", "Hf", "O", "O", "O", "O", "O", "O", "O", "O"], "cell": [[5.0915, 0.0, -0.0104], [0.0, 5.1587, 0.0], [-0.8572, 0.0, 5.1976]], "positions": [[0.4599, 0.216, 4.1151], [3.7744, 4.9427, 1.0721], [3.3457, 2.7954, 3.6709], [0.8885, 2.3634, 1.5163], [0.2476, 3.8289, 0.1092], [3.9866, 1.3299, 5.078], [4.4152, 1.2495, 2.4792], [-0.181, 3.9092, 2.708], [2.0543, 0.856, 0.8077], [2.1799, 4.3027, 4.3795], [2.6085, 3.4354, 1.7807], [1.6257, 1.7234, 3.4065]]}, "struck_atom_of_the_primitive_cell": 0, "supercell_in_primitive_vectors": [[2, 0, 2], [1, -1, -2], [2, 2, 0]], "struck_atom_of_the_supercell": {"number": 0, "starts_at": [0.461, 0.216, 4.115]}, "supercell_after_the_kick_of_42.8_eV": {"symbols": ["Hf", "Hf", "Hf", "Hf", "O", "O", "O", "O", "O", "O", "O", "O", "Hf", "Hf", "Hf", "Hf", "O", "O", "O", "O", "O", "O", "O", "O", "Hf", "Hf", "Hf", "Hf", "O", "O", "O", "O", "O", "O", "O", "O", "Hf", "Hf", "Hf", "Hf", "O", "O", "O", "O", "O", "O", "O", "O", "Hf", "Hf", "Hf", "Hf", "O", "O", "O", "O", "O", "O", "O", "O", "Hf", "Hf", "Hf", "Hf", "O", "O", "O", "O", "O", "O", "O", "O", "Hf", "Hf", "Hf", "Hf", "O", "O", "O", "O", "O", "O", "O", "O", "Hf", "Hf", "Hf", "Hf", "O", "O", "O", "O", "O", "O", "O", "O", "Hf", "Hf", "Hf", "Hf", "O", "O", "O", "O", "O", "O", "O", "O", "Hf", "Hf", "Hf", "Hf", "O", "O", "O", "O", "O", "O", "O", "O", "Hf", "Hf", "Hf", "Hf", "O", "O", "O", "O", "O", "O", "O", "O", "Hf", "Hf", "Hf", "Hf", "O", "O", "O", "O", "O", "O", "O", "O", "Hf", "Hf", "Hf", "Hf", "O", "O", "O", "O", "O", "O", "O", "O", "Hf", "Hf", "Hf", "Hf", "O", "O", "O", "O", "O", "O", "O", "O", "Hf", "Hf", "Hf", "Hf", "O", "O", "O", "O", "O", "O", "O", "O", "Hf", "Hf", "Hf", "Hf", "O", "O", "O", "O", "O", "O", "O", "O"], "cell": [[8.4685, 0.0, 10.3744], [6.806, -5.1587, -10.4056], [10.183, 10.3175, -0.0208]], "positions": [[0.47, 0.21, 4.11], [3.8, 4.92, 1.07], [3.36, 2.78, 3.67], [0.91, 2.34, 1.51], [0.25, 3.82, 0.11], [3.98, 1.33, 5.1], [4.4, 1.24, 2.53], [-0.18, 3.92, 2.72], [2.03, 0.84, 0.81], [2.13, 4.26, 4.49], [2.59, 3.46, 1.81], [1.63, 1.72, 3.41], [7.16, -0.01, -2.18], [9.73, 4.96, -4.15], [9.33, 2.84, -1.52], [6.81, 2.53, -3.73], [6.18, 3.89, -5.13], [9.93, 1.34, -0.11], [10.33, 1.23, -2.7], [5.79, 3.92, -2.52], [7.87, 0.74, -4.1], [8.19, 4.39, -0.87], [8.61, 3.4, -3.48], [7.57, 1.87, -1.73], [5.57, 0.23, 4.1], [8.87, 4.96, 1.07], [8.42, 2.81, 3.66], [5.98, 2.32, 1.48], [5.4, 3.86, 0.08], [9.07, 1.34, 5.08], [9.51, 1.28, 2.5], [4.9, 3.92, 2.7], [7.12, 0.8, 1.05], [7.31, 4.38, 4.34], [7.72, 3.43, 1.75], [6.66, 1.83, 3.5], [4.71, 0.2, 9.32], [8.01, 4.96, 6.26], [7.58, 2.79, 8.86], [5.15, 2.34, 6.7], [4.5, 3.82, 5.29], [8.2, 1.33, 10.26], [8.65, 1.25, 7.67], [4.02, 3.88, 7.86], [6.27, 0.8, 6.04], [6.43, 4.32, 9.54], [6.86, 3.41, 6.94], [5.84, 1.75, 8.61], [5.56, 5.38, 4.09], [8.87, 10.11, 1.06], [8.44, 7.96, 3.65], [5.98, 7.53, 1.51], [5.35, 8.99, 0.1], [9.07, 6.51, 5.08], [9.5, 6.43, 2.47], [4.91, 9.07, 2.7], [7.15, 6.03, 0.81], [7.28, 9.48, 4.35], [7.71, 8.6, 1.76], [6.7, 6.92, 3.42], [11.49, 0.2, -1.08], [14.79, 4.92, -4.15], [14.38, 2.77, -1.53], [11.92, 2.36, -3.68], [11.3, 3.81, -5.11], [15.04, 1.3, -0.14], [15.45, 1.24, -2.73], [10.88, 3.91, -2.52], [13.05, 0.82, -4.39], [13.22, 4.28, -0.85], [13.65, 3.4, -3.45], [12.64, 1.72, -1.79], [10.62, 0.23, 4.08], [13.97, 4.94, 1.04], [13.52, 2.81, 3.63], [11.07, 2.37, 1.5], [10.45, 3.84, 0.1], [14.22, 1.37, 5.02], [14.6, 1.24, 2.45], [10.02, 3.93, 2.68], [12.24, 0.85, 0.79], [12.35, 4.31, 4.34], [12.8, 3.42, 1.74], [11.82, 1.73, 3.39], [9.79, 0.22, 9.3], [13.07, 4.97, 6.24], [12.73, 2.72, 8.88], [10.22, 2.39, 6.7], [9.57, 3.85, 5.29], [13.16, 1.42, 10.36], [13.85, 1.22, 7.58], [9.15, 3.91, 7.89], [11.38, 0.88, 5.97], [11.52, 4.25, 9.57], [11.96, 3.43, 6.94], [10.97, 1.71, 8.57], [11.51, 5.38, -1.1], [14.75, 10.1, -4.18], [14.38, 7.96, -1.51], [11.92, 7.52, -3.7], [11.3, 8.98, -5.11], [15.02, 6.41, -0.17], [15.46, 6.38, -2.76], [10.86, 9.07, -2.51], [13.09, 6.0, -4.4], [13.18, 9.45, -0.85], [13.62, 8.6, -3.45], [12.66, 6.88, -1.81], [10.63, 5.39, 4.08], [14.03, 10.12, 1.0], [13.54, 7.97, 3.63], [11.1, 7.54, 1.49], [10.42, 8.99, 0.09], [14.17, 6.51, 5.05], [14.6, 6.41, 2.45], [10.01, 9.08, 2.69], [12.26, 6.02, 0.79], [12.35, 9.45, 4.38], [12.79, 8.62, 1.76], [11.81, 6.89, 3.39], [9.82, 5.35, 9.3], [13.12, 10.09, 6.25], [12.68, 7.95, 8.85], [10.21, 7.53, 6.7], [9.58, 9.0, 5.29], [13.31, 6.49, 10.26], [13.73, 6.41, 7.66], [9.14, 9.05, 7.89], [11.37, 6.04, 5.98], [11.5, 9.43, 9.58], [11.92, 8.62, 6.97], [10.97, 6.86, 8.58], [15.69, 0.18, 4.1], [19.03, 4.92, 1.06], [18.61, 2.79, 3.65], [16.16, 2.34, 1.5], [15.53, 3.78, 0.08], [19.21, 1.3, 5.07], [19.69, 1.25, 2.46], [15.11, 3.91, 2.67], [17.35, 0.85, 0.79], [17.46, 4.32, 4.33], [17.88, 3.4, 1.77], [16.89, 1.69, 3.46], [16.59, 5.35, -1.1], [19.98, 10.09, -4.17], [19.53, 7.89, -1.51], [16.97, 7.44, -3.73], [16.36, 8.97, -5.12], [20.1, 6.45, -0.13], [20.53, 6.42, -2.74], [15.9, 8.98, -2.58], [18.24, 6.08, -4.43], [18.42, 9.47, -0.8], [18.55, 8.8, -3.25], [17.77, 6.86, -1.81], [15.73, 5.4, 4.07], [18.97, 10.14, 1.09], [18.62, 7.95, 3.63], [16.15, 7.53, 1.47], [15.42, 8.86, 0.1], [19.25, 6.48, 5.05], [19.69, 6.4, 2.46], [15.12, 9.07, 2.68], [17.3, 5.97, 0.8], [17.5, 9.52, 4.3], [17.92, 8.51, 1.72], [16.89, 6.91, 3.42], [14.89, 5.39, 9.29], [18.21, 10.1, 6.24], [17.77, 7.95, 8.84], [15.32, 7.52, 6.68], [14.68, 9.0, 5.27], [18.42, 6.5, 10.25], [18.82, 6.4, 7.65], [14.24, 9.07, 7.87], [16.45, 5.97, 6.0], [16.62, 9.49, 9.52], [17.05, 8.56, 6.91], [16.02, 6.93, 8.59], [20.82, 5.37, 4.07], [24.15, 10.1, 1.02], [23.71, 7.95, 3.62], [21.25, 7.53, 1.48], [20.67, 8.95, 0.05], [24.35, 6.47, 5.03], [24.78, 6.42, 2.44], [20.19, 9.08, 2.66], [22.41, 6.01, 0.78], [22.55, 9.49, 4.3], [22.99, 8.57, 1.73], [21.98, 6.9, 3.39]]}}, "notes_on_the_results": {"doubts": ["At 42.8 eV the total energy drifted by +1.3 eV, or 3% of the kick."]}, "run_times": ["r²SCAN relaxation of the crystal's own cell in VASP (12 atoms): 1,256 s on 16 vCPUs (AMD EPYC).", "r²SCAN relaxation in VASP (192 atoms): 913 s on 32 vCPUs (AMD EPYC).", "a leg of a r²SCAN trajectory in VASP, 25 runs (192 atoms): 1,026 to 7,356 s each on 32 vCPUs (AMD EPYC, Intel Xeon).", "r²SCAN relaxation after a trajectory, in VASP, 3 runs (192 atoms): 960 to 1,945 s each on 32 vCPUs (AMD EPYC).", "single points in VASP (r²SCAN, PBEsol, RPBE), 3 runs (192 atoms): 377 to 399 s each on 32 vCPUs (AMD EPYC, Intel Xeon).", "single point in VASP (r²SCAN), 4 runs (192 atoms): 394 to 1,441 s each on 32 vCPUs (AMD EPYC).", "single points in VASP (r²SCAN, HSE06), 3 runs (192 atoms): 2,518 to 3,345 s each on 32 vCPUs (AMD EPYC).", "r²SCAN single point in VASP, with Bader's charges by critic2 (192 atoms): 284 s on 32 vCPUs (AMD EPYC)."]}